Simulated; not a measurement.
{"property": "capture of carriers at a defect's level", "host": "α-Al₂O₃", "formula": "Al2O3", "space_group": "R-3c", "defect": "Os on a site of Al", "symbol": "Os_Al", "level": "(+1/0)", "series": ["Capture at the levels of Os_Al in α-Al₂O₃", "Capture at the (+1/0) level of Os_Al in α-Al₂O₃, alone and with a neighbouring defect", "Capture at the (+1/0) level of defects on a site of Al in α-Al₂O₃", "Capture at the (+1/0) level of Os on a cation's site, in several hosts"], "method": "Every value is calculated by DFT, and not measured, in our plane-wave PAW DFT code. Each is under its method's name: the screened hybrid HSE06; DD-r²SCAN, which is r²SCAN with a share of 1/ε∞ = 0.322 of unscreened exact exchange; the middle-range hybrid HISS; or plain r²SCAN, whose gap is too narrow. The cell has 190 sites, on r²SCAN's lattice, with one mean-value k-point and smooth cutoffs centred on 510 eV (HSE06 and HISS) and 540 eV (DD-r²SCAN and r²SCAN). Each charge's start came from a search of many sites, shapes and spins in r²SCAN and HSE06. HSE06 relaxed those starts. To find two states that a downhill path joins, one charge's structure is then given the other charge and relaxed. Each method relaxed both states at those spins, and followed each along the line through the minima, with closed shells kept unpolarised. Lower electronic states were searched for at both minima's structures, and not at the other points. The points take a looser SCF tolerance than the default, which moved a test's energy by under 0.2 meV. Where the carrier leaves its orbital on the defect, the difference of the two curves is extended as a straight line. Levels have Kumagai and Oba's correction (Phys. Rev. B 89, 195205), and count from that method's own band edges. The ions beyond the cell are added, as a second vibration that a point charge displaces, to the relaxation energies, Huang–Rhys factors, light, barriers and cross-sections. Cross-sections follow Alkauskas, Yan and Van de Walle (Phys. Rev. B 90, 075202), on each method's anharmonic curves. All take HSE06's electron–phonon coupling with the bands within 26 meV of the edge, uncorrected for the cell's charge, and a point charge's Sommerfeld factor at HSE06's harmonic mean mass. That analysis is by our own code. There is no spin–orbit coupling, dispersion term, vibrational entropy or narrowing of the gap by vibrations.", "lab_check": {"result": "This kind missed most of the marks that were set before it was compared with measurements. Only its levels passed. The figures are HSE06's, mostly for Si, Ge and GaN, and no gate oxide or silicon nitride was checked.", "levels": "Passed in HSE06 and DD-r²SCAN, and missed in the other two. 55 of 57 were found, and missed by 0.13 eV on average (10% of the gap), and by up to 0.67. DD-r²SCAN's missed by 0.13, HISS's by 0.18 and r²SCAN's by 0.28. Differences within a host missed by 0.14 eV, which is 90% of their mean size, though those over 0.2 eV had the right sign in 93% of pairs. The only three in oxides (Ga₂O₃ and ZnO) were all about 0.4 eV too shallow (34 to 71% of their depth). HSE06's gaps of GaN and AlN are 8% too narrow, and the other hybrids' 5 to 16% too wide. Oxides' gaps may be further off.", "relaxation_energies": "Missed. 20 were too large by 0.17 eV on average (53% of the measured mean), as an offset and not a factor, and the other hybrids' were larger still. In GaN about 0.07 eV of that comes from how the measured ones are defined. Changes within a host were good to 28%, and those over 0.1 eV had the right sign in 96% of pairs. Ten phonon energies were 37% too low, largely as they leave out the ions beyond the cell.", "light": "Missed. All 16 energies were too low, by 0.45 eV on average (17%; DD-r²SCAN's missed by 12% and HISS's by 11%) and by up to 1.3 in ZnO, though changes over 0.2 eV within a host all had the right sign. Ten widths in GaN were within 11% on average, but their order was unreliable.", "cross_sections": "Missed badly. 30 of 44 got a value. The 16 that release under three times their relaxation energy were off by a median factor of 10, and by up to 10⁵. The other 14 were off by a median factor of about 6,000, and by up to 10¹⁰ or more, nearly all too low, as were all 7 at attractive centres.", "barriers": "Missed. The cross-sections' own had a value for only 11, which missed by 0.02 eV on average, or as much as their size. Of the 16 classical barriers on the curves, 8 were under 0.1 eV, and the rest were 0.12 to 2.3 eV. So a high barrier or a small cross-section here doesn't show that the real capture is slow."}, "known_error": "A random sample, of 69 levels of 25 defects, was repeated in HSE06 in a cell about twice as large, at one k-point. In gaps over 2 eV the levels moved by 0.3% of the gap on average, the relaxation energies by 1.5% of their mean and the barriers by 5% of theirs. In narrower gaps those were 1.3%, 7% and 27%, the last mostly in a few cases. Cross-sections typically moved under twofold, but at worst by over 10⁵ (in Ge). By the later, fuller set of those repeats, about one in nine distances between the minima, and one in seven Huang–Rhys factors, moved by 10% or more. Searching 26 crossings in all coordinates changed their barriers by about 20% of their mean, and lowered 5 by over 0.1 eV. In a small cell, VASP's HSE06 repeated 172 sums of the two relaxation energies to 0.3% of their mean in the wider gaps, and to 0.5% in the narrower. In one more it ended in another electronic state, and was 55% higher. A barrier that rests on an extended curve is rough. Searching 47 defects again, with three times the random moves, found a state that was over 0.1 eV lower at 5 of their 154 stable charges (3%), all in oxides.", "definitions": "Q is the mass-weighted distance along the straight line from the higher charge's minimum (x = 0) to the lower's (x = 1). A charge's relaxation energy is its energy at the other's structure above its own minimum. Its phonon energy is from the cell's curvature along Q about that minimum, and its Huang–Rhys factor counts the phonons in its relaxation. A barrier on the curves is the least classical energy at which the two states meet, with the carrier at its band's edge. Tunnelling or a crossing off the line can make a real activation energy far lower, and a repulsive centre's field adds to it. Marcus's is (released − λ)²/4λ, for the mean relaxation energy λ, where the two are within twofold. A capture is inverted if it releases more than the final charge's relaxation energy. Light's energies are vertical ones, between the level and that band's edge. They're given where they lie in the gap and both charges keep the carrier on the defect, and don't show that it glows. A width is at half height, for a Gaussian. It takes one vibration along the line for all those in the cell, and so is narrower than they would give wherever soft and stiff ones both take part. A cross-section is for direct capture by many phonons alone, into one final structure, and is the coefficient over √(3kT/m), with the density-of-states mass. It leaves out capture through excited or hydrogen-like states, other vibrations, Auger capture and light, so a real one can be far larger. The carrier is taken to be in its band, though many oxides trap holes by themselves. A host's atom between the sites, with an empty site beside it, has sometimes just swung aside by about 1 Å, with its bonds whole. A small v is a vacancy.", "band_gap_eV": {"HSE06": 8.11, "DD-r²SCAN": 10.15, "HISS": 9.45, "r²SCAN": 7.15}, "level_above_valence_band_eV": {"HSE06": 3.51, "DD-r²SCAN": 4.5, "HISS": 4.06, "r²SCAN": 2.85}, "distance_between_the_minima_u½Å": {"HSE06": 0.96, "DD-r²SCAN": 0.99, "HISS": 0.98, "r²SCAN": 0.96}, "longest_move_of_an_atom_Å": {"HSE06": 0.09, "DD-r²SCAN": 0.1, "HISS": 0.09, "r²SCAN": 0.09}, "part_of_each_relaxation_energy_from_ions_beyond_the_cell_eV": 0.39, "states": [{"charge": 1, "net_spin_μB": 2, "structure_in_HSE06": "One Os lies on a 6-fold site of Al, with 6 O at 1.93 to 2.02 Å.", "relaxation_energy_eV": {"HSE06": 1.03, "DD-r²SCAN": 1.09, "HISS": 1.1, "r²SCAN": 1.0}, "phonon_energy_meV": {"HSE06": 78, "DD-r²SCAN": 79, "HISS": 80, "r²SCAN": 76}, "Huang_Rhys_factor": {"HSE06": 12.0, "DD-r²SCAN": 13.0, "HISS": 12.0, "r²SCAN": 12.0}}, {"charge": 0, "net_spin_μB": 1, "structure_in_HSE06": "One Os lies on a 6-fold site of Al, with 6 O at 2.02 to 2.04 Å.", "relaxation_energy_eV": {"HSE06": 1.05, "DD-r²SCAN": 1.11, "HISS": 1.12, "r²SCAN": 1.03}, "phonon_energy_meV": {"HSE06": 77, "DD-r²SCAN": 78, "HISS": 79, "r²SCAN": 75}, "Huang_Rhys_factor": {"HSE06": 12.0, "DD-r²SCAN": 13.0, "HISS": 13.0, "r²SCAN": 12.0}}], "electron_capture": {"reaction": "Os_Al(+1) + e⁻ → Os_Al(0)", "centre": "attractive", "energy_released_eV": {"HSE06": 4.6, "DD-r²SCAN": 5.65, "HISS": 5.38, "r²SCAN": 4.3}, "barrier_on_the_curves_eV": {"HSE06": "over 2.5", "DD-r²SCAN": "over 2.5", "HISS": "over 2.5", "r²SCAN": "over 2.5"}, "Marcus's_barrier_eV": {"HSE06": "over 2.5", "DD-r²SCAN": "over 2.5", "HISS": "over 2.5", "r²SCAN": "over 2.5"}, "emitted_light_eV": {"HSE06": 3.55, "DD-r²SCAN": 4.54, "HISS": 4.27, "r²SCAN": 3.28}, "its_width_at_0_K_eV": {"HSE06": 0.72, "DD-r²SCAN": 0.74, "HISS": 0.75, "r²SCAN": 0.71}, "absorbed_light_that_frees_the_carrier_eV": {"HSE06": 5.64, "DD-r²SCAN": 6.75, "HISS": 6.48, "r²SCAN": 5.3}, "doubts_on_the_cross_section": "In HSE06 the capture releases over three times its relaxation energy, where one vibration gives far too little, and other routes usually take over. The coupling is that of one of several orbitals of nearly the same energy, so the carrier's own may differ. An attractive centre often captures much faster through its hydrogen-like states.", "direct_multiphonon_cross_section_at_300_K_cm²": {"HSE06": "under 1e-24", "DD-r²SCAN": "under 1e-24", "HISS": "under 1e-24", "r²SCAN": "under 1e-24"}}, "hole_capture": {"reaction": "Os_Al(0) + h⁺ → Os_Al(+1)", "centre": "neutral", "energy_released_eV": {"HSE06": 3.51, "DD-r²SCAN": 4.5, "HISS": 4.06, "r²SCAN": 2.85}, "barrier_rests_on_an_extended_curve_in": "HSE06, DD-r²SCAN, HISS and r²SCAN", "barrier_on_the_curves_eV": {"DD-r²SCAN": "over 2.5"}, "Marcus's_barrier_eV": {"HSE06": 1.45, "DD-r²SCAN": "over 2.5", "HISS": 1.97, "r²SCAN": 0.83}, "emitted_light_eV": {"HSE06": 2.48, "DD-r²SCAN": 3.4, "HISS": 2.96, "r²SCAN": 1.85}, "its_width_at_0_K_eV": {"HSE06": 0.7, "DD-r²SCAN": 0.72, "HISS": 0.73, "r²SCAN": 0.69}, "absorbed_light_that_frees_the_carrier_eV": {"HSE06": 4.57, "DD-r²SCAN": 5.61, "HISS": 5.18, "r²SCAN": 3.87}, "doubts_on_the_cross_section": "In HSE06 the capture releases over three times its relaxation energy, where one vibration gives far too little, and other routes usually take over.", "direct_multiphonon_cross_section_at_300_K_cm²": {"HSE06": 1.4e-24, "DD-r²SCAN": "under 1e-24", "HISS": "under 1e-24", "r²SCAN": 1.8e-21}, "in_HSE06": {"coupling_eV_per_u½Å": 0.01, "coupling_taken_at": "Os_Al(+1)", "Sommerfeld_factor_at_300_K": 1.0, "coefficient_at_300_K_cm³_per_s": 1.1e-17, "cross_section_cm²": {"150 K": 1e-24, "450 K": 4.3e-24}, "its_activation_energy_near_300_K_eV": 0.04}}, "agreement_between_methods": {"the_level_lies": {"in the gap's lower half": "HSE06, DD-r²SCAN, HISS and r²SCAN"}, "the_lower_barrier_on_the_curves_is": {"the hole's": "HSE06, HISS and r²SCAN", "neither, within 0.05 eV or both too high": "DD-r²SCAN"}, "the_electron's_capture_is": {"inverted": "HSE06, DD-r²SCAN, HISS and r²SCAN"}, "the_hole's_capture_is": {"inverted": "HSE06, DD-r²SCAN, HISS and r²SCAN"}, "range_of_λ_among_the_hybrids_as_percent_of_its_mean": 6}, "atoms_in_HSE06": {"orbital_that_takes_the_carrier": "By Löwdin's projections at x = 0.5 and one k-point, which can make like atoms differ, it has 79% on Os1 (mostly d), and 0% on the half of the atoms that is furthest from the defect.", "bonds_and_near_distances_that_change_most_Å_from_+1_to_0": ["O1–Os1 1.932 → 2.023", "O1–Al1 2.041 → 1.964", "O1–Al4 1.977 → 1.900", "O2–Os1 1.979 → 2.041", "Al2–O1 1.875 → 1.821", "O3–Al3 1.953 → 1.900"], "columns": "atom | place at x = 0, in Å from the defect's middle | move to x = 1, in Å | moments at x = 0 and 1, in μB | Bader charges likewise", "nearest_atoms": ["O1 | -0.75 1.52 0.93 | -0.03 0.08 0.02 | 0.13 0.03 | -1.48 -1.57", "O2 | 0.78 -1.28 -1.29 | 0.02 -0.04 -0.05 | 0.08 0.02 | -1.51 -1.57", "O3 | -0.95 -1.47 0.93 | -0.03 -0.03 0.02 | 0.06 0.03 | -1.50 -1.57", "O4 | 1.75 -0.11 0.94 | 0.05 -0.01 0.01 | 0.05 0.03 | -1.52 -1.57", "O5 | -1.50 -0.04 -1.32 | -0.01 0.02 -0.03 | 0.05 0.02 | -1.51 -1.57", "Al1 | 0.02 2.82 -0.43 | -0.01 -0.05 0.02 | 0.01 0.01 | 2.59 2.59", "Al2 | -2.42 1.37 1.78 | 0.02 0.01 -0.02 | 0.01 0.00 | 2.59 2.59", "Al3 | -2.38 -1.40 2.25 | 0.01 0.00 -0.01 | 0.01 0.00 | 2.59 2.59", "Al4 | 0.02 2.77 2.25 | -0.02 -0.01 -0.01 | 0.01 0.00 | 2.59 2.59"]}, "curves_in_HSE06": {"columns": "x | Q in u½Å | the cell's energy in eV above its own minimum, of Os_Al(+1) | of Os_Al(0). Brackets mark a point that the curve leaves out, as one charge's electrons are changing their state there or before it, and a dash one that wasn't obtained.", "points": ["-1.92 | -1.84 | 2.608 | 5.847", "-1.42 | -1.36 | 1.406 | 3.979", "-0.94 | -0.90 | 0.606 | 2.530", "-0.46 | -0.44 | 0.144 | 1.421", "0.00 | 0.00 | 0.000 | 0.660", "0.25 | 0.24 | 0.041 | 0.370", "0.50 | 0.48 | 0.163 | 0.164", "0.75 | 0.72 | 0.363 | 0.041", "1.00 | 0.96 | 0.639 | 0.000", "1.46 | 1.40 | (1.328) | 0.139", "1.96 | 1.88 | – | 0.599", "2.47 | 2.37 | – | 1.400", "3.01 | 2.88 | – | 2.600"]}, "host_crystal": {"primitive_cell_Å": ["-4.7596 0.0000 0.0000", "2.3798 -4.1219 0.0000", "-2.3798 1.3740 4.3321"], "supercell_matrix": [[-2, -3, -1], [0, 2, -1], [3, 0, -1]], "nearest_image_Å": 12.7, "means_over_directions_in_r²SCAN": {"optical_permittivity": 3.1, "static_permittivity": 10.1, "mean_longitudinal_optical_phonon_meV": 108}, "masses_of_one_band_and_valley_in_HSE06": {"electron": {"density_of_states": 0.38, "harmonic_mean": 0.38}, "hole": {"density_of_states": 2.1, "harmonic_mean": 0.9}}}, "run_times": ["HSE06 relaxation and search for lower electronic states in our DFT code, 3 runs (190 atoms): 32 to 60 s each on one H200.", "HSE06 in our DFT code: both charges' relaxations, the points of both curves, and the searches for lower electronic states (190 atoms): 325 s on one H100.", "HSE06 relaxation of the perfect supercell, and band edges in the primitive cell, in our DFT code (190 atoms): 22 s on one H200.", "HSE06 electron–phonon couplings with the band edges in our DFT code (190 atoms): 168 s on one H100.", "DD-r²SCAN in our DFT code: both charges' relaxations, the points of both curves, and the searches for lower electronic states (190 atoms): 457 s on one H100.", "DD-r²SCAN relaxation of the perfect supercell, and band edges in the primitive cell, in our DFT code (190 atoms): 14 s on one H200.", "HISS in our DFT code: both charges' relaxations, the points of both curves, and the searches for lower electronic states (190 atoms): 413 s on one H100.", "HISS relaxation of the perfect supercell, and band edges in the primitive cell, in our DFT code (190 atoms): 28 s on one H200.", "r²SCAN in our DFT code: both charges' relaxations, the points of both curves, and the searches for lower electronic states (190 atoms): 1,060 s on 32 vCPUs (Intel Xeon).", "r²SCAN relaxation of the perfect supercell, and band edges in the primitive cell, in our DFT code (190 atoms): 12 s on 32 vCPUs (AMD EPYC)."]}